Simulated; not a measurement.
{"formula": "Pb2CdBr6", "space_group": "P-3", "property": "Bader charges", "method": {"name": "r²SCAN+rVV10, with Bader's analysis of the density", "program": "our DFT code", "known_error": "In our tests on over 100 crystals, our DFT code's and VASP's mean charges of an element differed by 0.01 e in the median, and by about 0.3 e at most, in perchlorates, where our DFT code's match a calculation with all the electrons."}, "notes": ["A Bader charge is not an oxidation state: in a salt it's usually smaller, and in an alloy it also counts how the atoms share the space.", "Our own script averages the atoms' charges, and gives any maximum of the density on a bond between two like atoms of a non-metal or metalloid to those atoms.", "The values leave out spin–orbit coupling.", "The remaining notes are on the crystal's structure and ground state.", "Without spin–orbit coupling, the gap in r²SCAN+rVV10 of a halide of Tl or Pb is typically about 10% too narrow.", "With spin–orbit coupling a gap in r²SCAN+rVV10 is usually too narrow, so it needn't be nearer the real one than the gap without."], "caution": "The crystal's structure or ground state is in some doubt; see the notes after the results.", "structure": {"cell": {"a": 7.454, "c": 5.845}, "sites": [["Pb", "2d", "1/3", "2/3", 0.0929], ["Cd", "1a", 0, 0, 0], ["Br", "6g", 0.0723, 0.3475, 0.7465]], "relaxed_in": "r²SCAN+rVV10", "starting_structure": "a calculated one, made by putting other elements into a structure from the Materials Project or the Crystallography Open Database and relaxing it with the learned potential PET-OMat"}, "values": {"mean_charges_e": {"Pb": 1.21, "Cd": 1.09, "Br": -0.58}, "mean_basin_volumes_Å3": {"Pb": 26.6, "Cd": 17.3, "Br": 35.1}}, "ground_state": {"method": "r²SCAN+rVV10", "program": "our DFT code", "energy_above_hull_meV_per_atom": 28, "magnetic_order": "none"}, "notes_on_the_results": {"notes": ["The remaining notes are on the crystal's structure and ground state.", "The crystal's relaxation moved far from the starting structure."]}, "run_times": {"this_property": ["Our DFT code, r²SCAN+rVV10 single point with Bader charges (9 atoms, 175 k-points): 24 s on 4 vCPUs (Intel Xeon)."]}}